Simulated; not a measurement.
{"series": "The W–Si system", "what_changes": "the share of Si, and with it the structure", "about": "These values are gathered from the members' own records, and the series may have further members that aren't given here. A pair of members is compared in the methods that have both. The methods disagree on it if two put it in opposite orders, each by more than any stated margin, and it's otherwise too close to tell if one is within that margin. Signs are counted likewise. A percentage is null where the mean size is within the margin. Agreement between methods doesn't show that they're right.", "quantities": [{"quantity": "the mean ρλ at 295 K, in 1e-16 Ω m²", "methods_and_checks": ["Plane-wave PAW DFT in our DFT code, on perfect crystals, each at its functional's own 0 K lattice."], "members": [{"member": "Cu (fcc), as the reference", "r²SCAN": 6.57, "PBEsol": 6.52, "RPBE": 6.92, "r²SCAN with spin–orbit coupling": 6.58, "LAK": 6.59, "TASK": 6.57, "HSE06": 6.58, "r²SCAN in VASP": 6.57}, {"member": "W (bcc)", "r²SCAN": 8.88, "PBEsol": 7.87, "RPBE": 8.74, "r²SCAN with spin–orbit coupling": 10.3, "LAK": 10.2, "TASK": 9.14, "HSE06": 9.95}, {"member": "W5Si3 (W5Si3 type)", "note": "In HSE06 the program warned of a possible lower state, with a gap or unpaired spins, though true metals can get that warning too. A search of the primitive cell found none.", "r²SCAN": 15.7, "PBEsol": 15.2, "RPBE": 15.8, "r²SCAN with spin–orbit coupling": 16.9, "LAK": 15.8, "TASK": 16.0, "HSE06": 16.8}, {"member": "WSi2 (C11b)", "r²SCAN": 51.4, "PBEsol": 46.5, "RPBE": 49.0, "r²SCAN with spin–orbit coupling": 52.9, "LAK": 53.7, "TASK": 54.4, "HSE06": 56.3}, {"member": "WSi2 (C40)", "note": "In r²SCAN it has a gap, of 0.13 eV on its k-mesh, so no Fermi surface or metallic resistivity was calculated."}], "agreement": {"margin": 0.05, "PBEsol against r²SCAN": {"on_each_member's_sign": {"agree": 4, "disagree": 0}, "on_each_pair's_order": {"agree": 6, "disagree": 0}, "mean_difference": -1.61, "mean_absolute_difference_as_percent_of_the_mean_size": 7.8, "mean_absolute_difference_in_changes_between_members_as_percent_of_their_mean_size": 10.7}, "RPBE against r²SCAN": {"on_each_member's_sign": {"agree": 4, "disagree": 0}, "on_each_pair's_order": {"agree": 6, "disagree": 0}, "mean_difference": -0.522, "mean_absolute_difference_as_percent_of_the_mean_size": 3.6, "mean_absolute_difference_in_changes_between_members_as_percent_of_their_mean_size": 6.0}, "r²SCAN with spin–orbit coupling against r²SCAN": {"on_each_member's_sign": {"agree": 4, "disagree": 0}, "on_each_pair's_order": {"agree": 6, "disagree": 0}, "mean_difference": 1.03, "mean_absolute_difference_as_percent_of_the_mean_size": 5.0, "mean_absolute_difference_in_changes_between_members_as_percent_of_their_mean_size": 3.3}, "LAK against r²SCAN": {"on_each_member's_sign": {"agree": 4, "disagree": 0}, "on_each_pair's_order": {"agree": 6, "disagree": 0}, "mean_difference": 0.935, "mean_absolute_difference_as_percent_of_the_mean_size": 4.5, "mean_absolute_difference_in_changes_between_members_as_percent_of_their_mean_size": 5.7}, "TASK against r²SCAN": {"on_each_member's_sign": {"agree": 4, "disagree": 0}, "on_each_pair's_order": {"agree": 6, "disagree": 0}, "mean_difference": 0.89, "mean_absolute_difference_as_percent_of_the_mean_size": 4.3, "mean_absolute_difference_in_changes_between_members_as_percent_of_their_mean_size": 6.4}, "HSE06 against r²SCAN": {"on_each_member's_sign": {"agree": 4, "disagree": 0}, "on_each_pair's_order": {"agree": 6, "disagree": 0}, "mean_difference": 1.77, "mean_absolute_difference_as_percent_of_the_mean_size": 8.6, "mean_absolute_difference_in_changes_between_members_as_percent_of_their_mean_size": 10.4}}}, {"quantity": "the bulk's mean phonon-limited resistivity at 295 K, in µΩ cm", "methods_and_checks": [{"for": ["Cu (fcc), as the reference", "W (bcc)"], "about": "Plane-wave PAW DFT in our DFT code, on perfect crystals, each at its functional's own 0 K lattice. The linearised Boltzmann equation was solved with harmonic phonons and their couplings from density-functional perturbation theory. It leaves out thermal expansion, anharmonicity, defects, and scattering by other electrons or by spins. A mean resistivity is that of the mean conductivity. A mean free path is the Fermi surface's ρλ over the resistivity, unless it's weighted by the current. This method passed its lab check on elemental metals. At room temperature the main method differed from the measured phonon-limited resistivities of 7 nonmagnetic cubic metals by 8% on average (6 too low), and gave no value for one hexagonal one. In the one magnet, whose scattering by spins it leaves out, it was 55% too low. It differed from less certain values for Ru by 13% on average (all too low)."}, {"for": ["W5Si3 (W5Si3 type)", "WSi2 (C11b)"], "about": "Plane-wave PAW DFT in our DFT code, on perfect crystals, each at its functional's own 0 K lattice. The linearised Boltzmann equation was solved with harmonic phonons and their couplings from density-functional perturbation theory. It leaves out thermal expansion, anharmonicity, defects, and scattering by other electrons or by spins. A mean resistivity is that of the mean conductivity. A mean free path is the Fermi surface's ρλ over the resistivity, unless it's weighted by the current. This method missed its lab check. At room temperature the main method differed from the measured phonon-limited resistivities of 10 compounds by a factor of 1.6 on average (7 too low). Studies of one compound can differ by 70%. It differed from 16 less certain values, most of which include defects' resistance, by a factor of 1.9 on average (15 too low)."}], "members": [{"member": "Cu (fcc), as the reference", "r²SCAN": 1.66, "PBEsol": 1.62, "RPBE": 1.87}, {"member": "W (bcc)", "r²SCAN": 4.92, "PBEsol": 5.04, "RPBE": 5.54, "r²SCAN with spin–orbit coupling": 5.35}, {"member": "W5Si3 (W5Si3 type)", "r²SCAN": 47.5, "PBEsol": 49.3, "RPBE": 55.9, "r²SCAN with spin–orbit coupling": 61.2}, {"member": "WSi2 (C11b)", "r²SCAN": 10.8, "PBEsol": 11.0, "RPBE": 12.3, "r²SCAN with spin–orbit coupling": 11.2}], "agreement": {"margin": 0.05, "PBEsol against r²SCAN": {"on_each_member's_sign": {"agree": 4, "disagree": 0}, "on_each_pair's_order": {"agree": 6, "disagree": 0}, "mean_difference": 0.52, "mean_absolute_difference_as_percent_of_the_mean_size": 3.3, "mean_absolute_difference_in_changes_between_members_as_percent_of_their_mean_size": 3.9}, "RPBE against r²SCAN": {"on_each_member's_sign": {"agree": 4, "disagree": 0}, "on_each_pair's_order": {"agree": 6, "disagree": 0}, "mean_difference": 2.68, "mean_absolute_difference_as_percent_of_the_mean_size": 16.5, "mean_absolute_difference_in_changes_between_members_as_percent_of_their_mean_size": 17.7}, "r²SCAN with spin–orbit coupling against r²SCAN": {"on_each_member's_sign": {"agree": 3, "disagree": 0}, "on_each_pair's_order": {"agree": 3, "disagree": 0}, "mean_difference": 4.84, "mean_absolute_difference_as_percent_of_the_mean_size": 23.0, "mean_absolute_difference_in_changes_between_members_as_percent_of_their_mean_size": 31.2}}}, {"quantity": "the mean resistivity of a 10 nm square line with diffuse walls at 295 K, in µΩ cm", "methods_and_checks": ["Plane-wave PAW DFT in our DFT code, on perfect crystals, each at its functional's own 0 K lattice. Each film or square line is a flawless single crystal at 295 K, with the bulk's bands, and with walls that are assumed to scatter every electron diffusely. Grain boundaries, liners, surface states and confinement are left out, so the narrowest widths only show that model's limit. It's solved in the relaxation-time approximation, in which each state takes the transport time of the nearest patch of the Fermi surface in the bulk's full Boltzmann solution for scattering by phonons. A mean is over 192 evenly spread orientations, as for long grains in series. This model passed its lab check on elemental metals' films. With diffuse faces the main method differed from 16 measured rises in resistivity of thin single-crystal films, of 6 elemental metals and nearly all from one laboratory, by 39% on average (12 too low), where our limit for passing is 50%, and gave about half of the one magnet's. It differed from 12 less certain values by a factor of 1.5 on average. An earlier study of this model missed a stricter limit on more films. Lines are unchecked. No compound has a firm check."], "members": [{"member": "Cu (fcc), as the reference", "r²SCAN": 8.12, "PBEsol": 8.03, "RPBE": 8.68}, {"member": "W (bcc)", "r²SCAN": 13.6, "PBEsol": 12.8, "RPBE": 14.1, "r²SCAN with spin–orbit coupling": 15.4}, {"member": "W5Si3 (W5Si3 type)", "r²SCAN": 62.7, "PBEsol": 63.9, "RPBE": 71.1, "r²SCAN with spin–orbit coupling": 78.2}, {"member": "WSi2 (C11b)", "r²SCAN": 64.0, "PBEsol": 59.9, "RPBE": 63.4, "r²SCAN with spin–orbit coupling": 66.1}], "agreement": {"margin": 0.2, "PBEsol against r²SCAN": {"on_each_member's_sign": {"agree": 4, "disagree": 0}, "on_each_pair's_order": {"agree": 5, "disagree": 1}, "mean_difference": -0.948, "mean_absolute_difference_as_percent_of_the_mean_size": 4.2, "mean_absolute_difference_in_changes_between_members_as_percent_of_their_mean_size": 7.7}, "RPBE against r²SCAN": {"on_each_member's_sign": {"agree": 4, "disagree": 0}, "on_each_pair's_order": {"agree": 5, "disagree": 1}, "mean_difference": 2.21, "mean_absolute_difference_as_percent_of_the_mean_size": 6.8, "mean_absolute_difference_in_changes_between_members_as_percent_of_their_mean_size": 12.5}, "r²SCAN with spin–orbit coupling against r²SCAN": {"on_each_member's_sign": {"agree": 3, "disagree": 0}, "on_each_pair's_order": {"agree": 2, "disagree": 1}, "mean_difference": 6.47, "mean_absolute_difference_as_percent_of_the_mean_size": 13.8, "mean_absolute_difference_in_changes_between_members_as_percent_of_their_mean_size": 27.2}}}]}